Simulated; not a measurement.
{"formula": "Hf3O3N2", "space_group": "Cmcm", "property": "dielectric response", "method": {"name": "r²SCAN perturbation theory, at 0 K", "program": "dft"}, "notes": ["The indices and the reflectance, at normal incidence, hold well below the gap and above the vibrations, and the polarisability is by Clausius and Mossotti's relation. A single permittivity is a mean over directions, and the single index and the reflectance follow from the mean electronic permittivity. The principal indices are listed lowest first, and the birefringence is their spread.", "Tensors have x along a and y in the plane of a and b, and a Born tensor is that of the atom at its site's listed position, with a row for each direction of the field. An element's sites are numbered in the structure's order.", "The listed frequencies are harmonic, at Γ and transverse, with each degenerate set given once. Stability away from Γ wasn't calculated.", "The values leave out spin–orbit coupling.", "The remaining notes are on the crystal's structure and ground state.", "The gap in r²SCAN is typically 20 to 30% too narrow, by our tests."], "caution": "Some of these results are doubtful; see the notes after them.", "structure": {"cell": {"a": 4.031, "b": 10.51, "c": 10.535}, "sites": [["Hf", "4c", 0, 0.1918, 0.25], ["Hf", "8f", 0, 0.1438, 0.5571], ["O", "4c", 0, 0.7519, 0.25], ["O", "8f", 0, 0.0436, 0.116], ["N", "8f", 0, 0.3008, 0.0789]], "relaxed_in": "r²SCAN", "starting_structure": "a calculated one from the Materials Project"}, "values": {"static_permittivity": 16.8, "electronic_permittivity": 5.01, "ionic_permittivity": 11.8, "refractive_index": 2.24, "principal_refractive_indices": [2.137, 2.226, 2.344], "birefringence": 0.207, "reflectance_below_the_gap": 0.146, "electronic_polarisability_Å3_per_formula_unit": 15.2, "static_permittivity_tensor": [[16.1, 0, 0], [0, 11.8, 0], [0, 0, 22.5]], "electronic_permittivity_tensor": [[5.49, 0, 0], [0, 4.57, 0], [0, 0, 4.96]], "born_charges_e": [{"site": "Hf1", "mean": 5.12, "tensor": [[4.48, 0, 0], [0, 3.94, 0], [0, 0, 6.95]]}, {"site": "Hf2", "mean": 4.82, "tensor": [[5.39, 0, 0], [0, 4.94, 0.13], [0, -0.24, 4.13]]}, {"site": "O1", "mean": -2.71, "tensor": [[-3.89, 0, 0], [0, -1.28, 0], [0, 0, -2.96]]}, {"site": "O2", "mean": -2.63, "tensor": [[-0.92, 0, 0], [0, -3.99, -0.36], [0, -0.92, -2.98]]}, {"site": "N", "mean": -3.39, "tensor": [[-4.76, 0, 0], [0, -2.28, 0.13], [0, 0.1, -3.14]]}], "infrared_active_frequencies_cm-1": [88, 125, 149, 170, 210, 255, 297, 323, 342, 399, 449, 463, 503, 568, 622, 635, 660, 723], "permittivity_that_each_adds": [0.24, 0.01, 0.03, 0.09, 0.28, 0.31, 5.05, 0.0, 0.0, 1.37, 3.03, 0.16, 0.85, 0.1, 0.16, 0.02, 0.02, 0.05], "other_optical_frequencies_cm-1": [89, 94, 103, 123, 140, 146, 155, 172, 178, 205, 215, 235, 243, 332, 404, 478, 484, 498, 529, 541, 551, 564, 596, 650, 677, 709, 733], "highest_polar_longitudinal_frequency_cm-1": 780}, "ground_state": {"method": "r²SCAN", "program": "dft", "energy_above_hull_meV_per_atom": 25, "magnetic_order": "none"}, "notes_on_the_results": {"notes": ["The k-mesh may be coarse for the vibrations. It wasn't refined further, since a small error in their forces would change the static permittivity by under 4%.", "Of the 11.8 that the ions add to the mean permittivity, 5.05 comes from the vibration at 297 cm⁻¹ (kinetic energy 68% O, 20% N and 11% Hf), 3.03 from that at 449 cm⁻¹ (50% O and 43% N) and 1.37 from that at 399 cm⁻¹ (54% O and 38% N). The lowest vibration that adds 0.1 or more is at 88 cm⁻¹ (91% Hf), and adds 0.24. The polar vibrations' mean frequency, weighted by what each adds and taken over inverse squares, is 297 cm⁻¹.", "The lowest optical vibration's kinetic energy is 91% Hf, and the highest one's 68% O and 32% N.", "The structure's symmetry forbids piezoelectricity.", "The remaining notes are on the crystal's structure and ground state.", "The crystal lies 25 meV per atom above another structure of this formula, one from our own calculations in space group Cmc2_1."], "on_the_method": {"known_error": "In our tests against measurements, in r²SCAN, electronic permittivities over 5, in transition metals' compounds, were typically 16% too high (12 crystals), and static ones under 20 in those compounds were 13% off (10, mostly measured at room temperature)."}}, "run_times": {"this_property": ["r²SCAN DFPT Γ-point phonons, permittivity and Born charges with their ground state (16 atoms, 48 k-points, further k-points of its own for the field's response): 60 s on 16 vCPUs (AMD EPYC)."]}}